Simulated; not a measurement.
{"formula": "NaSmSe2", "space_group": "R-3m", "property": "point defect", "of": {"defect": "Mg on Na's site"}, "method": {"name": "HSE06 supercell at one k-point, with the atoms held where r²SCAN+rVV10 left them after a search in PBEsol, and corrected for its size", "program": "VASP 6.6.1, with our DFT code for the band gap and the permittivities, and pydefect 0.10.1 for the correction"}, "notes": ["Charges from +1 to −1 were calculated, in a supercell of 48 atoms whose images lie 11.1 Å apart. There, at one mean-value k-point, away from Γ, VASP relaxed ten defect structures with PBEsol, and then, with r²SCAN+rVV10, the best at each charge that the defect held. A relaxation stops, often at its first step in the second functional, once it is predicted to gain under 4 meV more in the first or 8 meV in the second, and that gain is counted. One that runs out of steps may have up to 50 meV left. The size correction (after Kumagai and Oba) uses a static permittivity of 9.2 to 16.2 by axis.", "Only the nearest neighbours are listed, so longer bonds may be left out.", "The remaining notes are on the crystal's structure and ground state.", "Sm is calculated as trivalent, with its 4f electrons held in the core, so their moment and levels are left out. Its PAW file is pslibrary's, regenerated with an added f projector that was set by agreement with VASP.", "Sm's empty 4f level may really lie below the conduction band, and narrow the gap.", "The gap in r²SCAN+rVV10 is usually too narrow, unless a real 4f level lies inside it."], "caution": "Some of these results are doubtful; see the notes after them.", "values": {"host_band_gap_eV": 2.54, "stable_charges": [1, 0], "transition_levels": [{"charges": "+1/0", "above_valence_band_eV": 2.5, "below_conduction_band_eV": 0.04, "kind": "shallow donor"}]}, "structure": {"cell": {"a": 4.191, "c": 20.617}, "sites": [["Na", "3a", 0, 0, 0], ["Sm", "3b", 0, 0, 0.5], ["Se", "6c", 0, 0, 0.2458]], "relaxed_in": "r²SCAN+rVV10", "starting_structure": "a calculated one from the Materials Project"}, "ground_state": {"method": "r²SCAN+rVV10", "program": "our DFT code", "energy_above_hull_meV_per_atom": 0, "magnetic_order_without_4f_moments": "none"}, "notes_on_the_results": {"notes": ["VASP then ran HSE06 on two of the defect's structures and on the perfect cell, with the atoms held. Those are the states that were stable in r²SCAN or might become so, and the hybrid hasn't tested any other charge. The valence-band top is the perfect cell's highest level, moved by r²SCAN's step from its k-point to the true top, and the gap of 2.5 eV is HSE06's by our DFT code. The 4f electrons of Sm are held in the core, so any band edge, level or trapping that they would bring is left out.", "As the Fermi level rises through the gap, the defect's charge goes from +1 to 0. (+1/0) is shallow: no deeper state of its electron was found, and a hydrogen-like model with a calculated band mass of 0.47 free-electron masses binds it by roughly 0.036 eV. No negative state was found to be stable in the gap.", "Counting from the valence-band top, the study from r²SCAN+rVV10's energies, in the same gap, has (+1/0) shallow, about 0.036 eV from the conduction-band bottom by a hydrogen-like model.", "At a charge of +1, it has 6 Se at 2.87 Å, where Na had 6 Se at 3.02 Å.", "In HSE06 some of the charge is in a band at a charge of 0, so that state is left out.", "At a charge of −1 the extra electrons spread widely from each of the search's usual starting structures that settled in PBEsol, whose conduction band lies too low. So four distorted starting structures were relaxed again at a k-point where that band lies 0.26 eV higher. None gave a settled structure with those electrons localised in the gap. A DX centre isn't ruled out.", "These further numbers aren't settled. A state at a charge of 0 isn't counted, since some of the charge is in a band. If it is counted, then by HSE06's own states, at +1 and 0, (+1/0) lies 0.05 eV inside the conduction band. The energy of so spread an electron depends on the cell. At its one k-point, the perfect crystal's lowest empty level lies 0.26 eV above the conduction-band bottom, and the electron gains up to 0.10 eV by exchange with itself.", "A shallow level's depth isn't the hybrid's own, since the model takes its mass and permittivity from the study in r²SCAN. HSE06 often makes so wide a gap too narrow, by a few tenths of an eV or, in the widest, by over 2 eV, so levels may lie further from one edge or both than is given, and one just inside the true gap may be missed.", "The remaining notes are on the crystal's structure and ground state.", "An estimate puts this formula's other structure higher. It rests on a stored DFT result in VASP's r²SCAN+rVV10, shifted by a fit to the scale of our DFT code's r²SCAN+rVV10. Only the shift depends on a structure that a learned potential relaxed."], "on_the_method": {"known_error": "Twenty donors' levels were 0.13 eV from measured ones on average, but the eight deeper than 0.1 eV were 0.3 off and the worst 1.2."}}, "run_times": {"this_property": ["Our DFT code, r²SCAN single point, 2 runs (4 atoms): 6 s (108 k-points) and 8 s (392 k-points) on 4 vCPUs (AMD EPYC).", "Our DFT code, r²SCAN single point with band energies, 3 runs (4 atoms): from 5 s (196 k-points, bands at 4 k-points) to 9 s (108 k-points, bands at 68 k-points) on 4 vCPUs (AMD EPYC), summing to 20 s.", "Our DFT code, HSE06 single point with band energies (4 atoms, 108 k-points, bands at 1 k-point): 18 s on 16 vCPUs (AMD EPYC).", "Our DFT code, r²SCAN DFPT Γ-point phonons, permittivity and Born charges with their ground state (4 atoms, 196 k-points, 256-point k-mesh for the field's response in a reduced basis, 1,944-point k-mesh for the sum of the electric susceptibility): 4.8 min on 4 vCPUs (AMD EPYC).", "pydefect, finite-size charge corrections, 10 runs: 2 to 3 s each on 4 vCPUs (AMD EPYC), summing to 21 s.", "Its runs, timed or not, include those on the perfect crystal, and the semilocal search for the defect's structures."]}}